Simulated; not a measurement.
{"formula": "Zn8Se7S", "space_group": "F-43m", "property": "relaxed structure and formation energy", "method": {"name": "r²SCAN", "program": "dft", "known_error": "On compounds other than oxides and halides in our tests, it missed measured formation enthalpies by 0.06 eV per atom and volumes by 1.6% on average. Its competing phases and elements may have used one too. Put on one zero, their energies agreed within 0.13 meV per atom in nine of ten, but about one magnetic run in fifty ended in another state."}, "notes": ["A learned potential took the relaxation's first steps, and DFT finished it. No distortion of lower symmetry was looked for, except any that an order of spins or orbitals brings, so the crystal may be unstable against one.", "The hull is built from a list of measured and predicted phases of these elements, in the same method. Most of those were relaxed by a learned potential and then loosely by DFT, which in a few left the potential's cell as it was.", "A label such as Zn1 counts that element's sites, in the structure's order.", "The formation energy is relative to hcp Zn, trigonal Se and orthorhombic S₈.", "Our list of phases has no other structure of this formula, so none was compared.", "The gap in r²SCAN is typically 20 to 30% too narrow, by our tests."], "caution": "Some of these results are doubtful; see the notes after them.", "structure": {"cell": {"a": 11.264}, "sites": [["Zn", "16e", 0.1252, 0.1252, 0.1252], ["Zn", "16e", 0.6216, 0.6216, 0.6216], ["Se", "4a", 0, 0, 0], ["Se", "24g", 0.5006, 0.25, 0.25], ["S", "4b", 0.5, 0.5, 0.5]], "relaxed_in": "r²SCAN", "before_relaxation": {"source": "an ordered model of a disordered alloy, made by putting other elements into a structure from the Materials Project or the Crystallography Open Database and relaxing it with the learned potential PET-OMat", "space_group": "F-43m", "cell": {"a": 11.405}, "sites": [["Zn", "16e", 0.1253, 0.1253, 0.1253], ["Zn", "16e", 0.6216, 0.6216, 0.6216], ["Se", "4a", 0, 0, 0], ["Se", "24g", 0.5005, 0.25, 0.25], ["S", "4b", 0.5, 0.5, 0.5]]}}, "values": {"formation_energy_eV_per_atom": -0.862, "energy_above_hull_meV_per_atom": 5, "cohesive_energy_eV_per_atom": 2.89, "band_gap_eV": 1.91, "density_g_per_cm3": 5.15, "volume_Å3_per_atom": 22.33, "magnetic_order": "none", "dimensions_of_bonding": 3, "is_polar": false, "nearest_neighbours_Å": {"Zn–S": 2.37, "Zn–Se": 2.44}, "neighbours": {"Zn1": "4 Se at 2.44 Å [ZnSe₄ tetrahedron]", "Zn2": "1 S at 2.37 Å and 3 Se at 2.46 Å [ZnSSe₃ tetrahedron]", "Se1": "4 Zn at 2.44 Å", "Se2": "4 Zn (2 at 2.44 and 2 at 2.46 Å)", "S": "4 Zn at 2.37 Å"}, "shortest_distances_of_other_pairs_Å": {"Zn–Zn": 3.87}, "lowest_mixture_of_other_formulas": [{"formula": "ZnSe", "space_group": "F-43m", "share_of_atoms": 0.875, "formation_energy_eV_per_atom": -0.851, "structure_is_from": "the Materials Project"}, {"formula": "ZnS", "space_group": "F-43m", "share_of_atoms": 0.125, "formation_energy_eV_per_atom": -0.982, "structure_is_from": "the Materials Project"}], "energy_above_that_mixture_meV_per_atom": 5}, "notes_on_the_results": {"notes": ["Through its 4 Se, Zn1 shares corners with 12 Zn (Zn–Se–Zn 109°). Through its 3 Se and 1 S, Zn2 shares corners with 12 Zn (Zn–S/Se–Zn 109 to 113°).", "No moments survive from a start with parallel spins.", "Whether the band gap is direct is left open, since the calculated cell is nearly 8 copies of a smaller one, whose bands it folds together."]}, "run_times": {"relaxation_and_ground_state": ["The learned potential PET-MAD, first guess at the structure, which DFT may not use (16 atoms): 17 s on 4 vCPUs (Intel Xeon).", "r²SCAN single point, 2 runs (16 atoms): 21 s (3×3×3 k-mesh, spin-polarised) and 23 s (5×5×5 k-mesh) on 4 vCPUs (Intel Xeon 6975P-C).", "r²SCAN relaxation (16 atoms, 3×3×3 k-mesh, 3 steps): 12 s on 4 vCPUs (AMD EPYC).", "r²SCAN single point with band energies, 2 runs (16 atoms, 3×3×3 k-mesh): 16 s (bands at 2 k-points) and 35 s (bands at 20 k-points) on 4 vCPUs (Intel Xeon).", "Together these used 8.3 vCPU-minutes."]}}